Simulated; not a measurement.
{"formula": "Tl2UO2Cl4", "space_group": "C2/m", "property": "orbital make-up of the electronic states", "method": {"name": "r²SCAN+rVV10, with Löwdin's projections of the states", "program": "our DFT code", "known_error": "In our tests on 61 crystals, our DFT code and VASP agreed within 0.05 eV on a centre and 1 point on a share nine times in ten, but another choice of orbitals often changes a share by 10 to 60% of itself, and typically moves a centre by 0.1 eV, or by 0.3 for an early metal's d and 0.7 for a metal's p."}, "notes": ["Our DFT code projects the states on free atoms' orbitals, made orthogonal by Löwdin's method, and our own script averages over energy, so counts and shares are approximate.", "A shell's centre is the mean energy of the middle 80% of its filled states, over all its element's atoms, and its marks are the means around their 10% and 90% points. Its count includes its share of the bonds, so a formally empty shell has one too.", "What a shell has below the lowest energy that is counted, as in the 2s bands of N, O and F, is left out, so its count can be short.", "Energies are from the valence-band top, and states are counted down to −12 eV, or −17 for Tl 6s. A shell may have gaps between its marks, so its centre is a mean and needn't be a level. Weight in a distant band can pull a mark far out, and the centre too.", "In reality the 5f states of U are much changed by spin–orbit coupling and by correlation, which are left out, so their figures are only a rough guide.", "The shares of the highest filled and the lowest empty state are means over any states that are degenerate with them. Those within 0.3 eV can differ, since a flatter band nearby can outweigh that state.", "The rest of the states lies in shells that aren't named, such as most elements' outer s, or in no orbital, as between the atoms. Most metals' empty p shells aren't projected on, so their neighbours' counts and shares take in part of that weight.", "The d shell of U is wide enough to take in part of the neighbours' states, so its weight in the filled states can be too high.", "These states are calculated without spin–orbit coupling, which would split Tl 6p.", "The remaining notes are on the crystal's structure and ground state.", "Where empty 5f levels set the gap, that in r²SCAN+rVV10 can be far narrower than a hybrid functional's, and we haven't tested it against measurement.", "With spin–orbit coupling a gap in r²SCAN+rVV10 is usually too narrow, so it needn't be nearer the real one than the gap without."], "structure": {"cell": {"a": 11.145, "b": 7.411, "c": 5.449, "beta": 99.65}, "sites": [["Tl", "4i", 0.3347, 0, 0.6886], ["U", "2a", 0, 0, 0], ["O", "4i", 0.1239, 0, 0.2528], ["Cl", "8j", 0.1102, 0.2608, 0.7835]], "relaxed_in": "r²SCAN+rVV10", "starting_structure": "a calculated one, made by putting other elements into a structure from the Materials Project or the Crystallography Open Database and relaxing it with the learned potential PET-OMat"}, "values": {"filled_shells": {"Tl 6s": {"electrons_per_atom": 1.9, "centre_eV": -2.62, "lower_mark_eV": -4.3, "upper_mark_eV": -0.3}, "Tl 6p": {"electrons_per_atom": 0.5, "centre_eV": -2.28, "lower_mark_eV": -3.8, "upper_mark_eV": -1.1}, "U 6d": {"electrons_per_atom": 1.8, "centre_eV": -3.22, "lower_mark_eV": -4.1, "upper_mark_eV": -1.9}, "U 5f": {"electrons_per_atom": 2.7, "centre_eV": -1.99, "lower_mark_eV": -3.0, "upper_mark_eV": -0.7}, "O 2p": {"electrons_per_atom": 4.3, "centre_eV": -2.86, "lower_mark_eV": -4.4, "upper_mark_eV": -1.3}, "Cl 3p": {"electrons_per_atom": 5.3, "centre_eV": -1.56, "lower_mark_eV": -3.2, "upper_mark_eV": -0.5}}, "shares_within_0.3_eV_of_the_valence_band_top_percent": {"Cl 3p": 58, "Tl 6s": 28, "U 5f": 5, "O 2p": 4, "U 6d": 1, "Tl 6p": 1, "the rest": 2}, "shares_within_0.3_eV_of_the_conduction_band_bottom_percent": {"U 5f": 93, "Cl 3p": 6, "Tl 6p": 1, "the rest": 1}, "shares_of_the_highest_filled_state_percent": {"Cl 3p": 47, "Tl 6s": 32, "U 5f": 11, "O 2p": 7, "the rest": 3}, "shares_of_the_lowest_empty_state_percent": {"U 5f": 99}}, "ground_state": {"method": "r²SCAN+rVV10", "program": "our DFT code", "energy_above_hull_meV_per_atom": 0, "magnetic_order": "none"}, "run_times": {"this_property": ["Our DFT code, r²SCAN+rVV10 single point with density of states (9 atoms, 80 k-points, 891-point k-mesh for the density of states): 32 s on 16 vCPUs (Intel Xeon)."]}}